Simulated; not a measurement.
{"formula": "PdAuGa4", "space_group": "I4_1/amd", "property": "optical response and colour of a metal", "method": {"name": "r²SCAN", "program": "dft", "known_error": "In our tests on 21 metals, its reflectance near 633 nm missed the measured one by 4 percentage points in the median, but by 19 to 28 in copper, TiN and AuAl₂, and in an earlier test by 38 in VN."}, "notes": ["The spectrum is that of independent particles, without local fields or spin–orbit coupling. The free electrons' damping isn't calculated, but taken as 0.1 eV. The transitions between bands are smeared by 0.1 eV, and their lifetimes, which would smooth peaks and dips, are left out.", "A reflectance is a flat surface's at normal incidence, and the colour is that of its mirror reflection in daylight. They and ε are means over polarisations. The film is free-standing and has that mean ε, and the sunlight is AM1.5G. The sphere is far smaller than the wavelength, and a value for a range is a mean over photon energy. The dip is the lowest clear local minimum from 390 to 750 nm, and its place is only rough.", "The lowest plasmon is taken as the first energy at which ε₁ rises through zero with an ε₂ under 2, or under 5 if that zero is sharp. The strongest peak of energy loss can lie far higher. Over 8 eV ε₁ often grazes zero, so the plasmon can be many eV wide, and another zero could have counted. Its energy hasn't been tested against measurement."], "values": {"unscreened_plasma_energy_of_free_electrons_eV": 7.75, "least_unscreened_plasma_energy_over_polarisations_eV": 7.65, "polarisation_of_plasmon_and_onset": "none, as they are those of the mean ε", "lowest_plasmon_eV": 14.49, "interband_onset_eV": null, "reflectance_percent": {"450 nm": 64, "550 nm": 55, "633 nm": 66, "650 nm": 68}, "permittivity_at_633_nm": {"ε1": -10, "ε2": 13}, "dip_in_reflectance": {"wavelength_nm": 520, "reflectance_percent": 53}, "interband_ε2": {"0.5 eV": 39, "0.75 eV": 37, "1 eV": 28, "1.25 eV": 17, "1.5 eV": 13, "2 eV": 12, "3 eV": 15, "5 eV": 3.7}, "plasmonic_quality_−ε1/ε2_at_633_nm": 0.8, "colour_CIELAB": {"L*": 80, "a*": 10, "b*": -5, "C*": 12}, "sunlight_absorbed_by_an_opaque_piece_percent": 25, "daylight_through_a_10_nm_film_percent": 29, "width_of_hyperbolic_range_eV": 0.0, "absorption_of_a_small_sphere_in_water_um2_per_um3": {"400 to 700 nm": 14, "700 to 1350 nm": 2.8}, "mean_interband_ε2_from_800_to_2500_nm": 26}, "structure": {"origin_choice": 2, "cell": {"a": 6.026, "c": 11.955}, "sites": [["Pd", "4a", 0, 0.75, 0.125], ["Au", "4b", 0, 0.25, 0.375], ["Ga", "16f", 0.2387, 0, 0]], "relaxed_in": "r²SCAN", "starting_structure": "a calculated one from the Alexandria database"}, "ground_state": {"method": "r²SCAN", "program": "dft", "energy_above_hull_meV_per_atom": 3, "magnetic_order": "none"}, "notes_on_the_results": {"notes": ["The free electrons' plasma energy is 7.75 eV (7.8 across c and 7.7 along c). With the transitions between bands, the lowest plasmon lies at 14.49 eV, where the mean ε₁ rises through zero and ε₂, with the free electrons' part, is 0.77.", "Up to 8 eV, the mean ε₂ of the transitions between bands has local peaks of 21 at 2.7 eV and 4.9 at 5.9 eV. It is already over 1 at 0.3 eV, the lowest energy that is looked at, so no onset is given. A clear window, in which it stays under 1 just above the plasmon, is looked for only where the plasmon lies under 5 eV.", "Between 0.5 and 5 eV, a small sphere of it in water absorbs with its most prominent peak at 4.65 eV, where its cross-section for each volume is 127 μm² per μm³ and ε is −3.0 + 3.8i. The sphere's plasmon needs ε₁ near −3.5 and a small ε₂.", "The remaining notes are on the crystal's structure and ground state.", "The crystal's relaxation began in space group Imma with 12 atoms in the primitive cell, and ended within 0.03 Å of the higher symmetry of space group I4_1/amd."]}, "run_times": {"this_property": ["r²SCAN single point with independent-particle optics (12 atoms, 245 k-points, 164 bands, k·p interpolation between the k-points): 1.9 min on 4 vCPUs (AMD EPYC)."]}}